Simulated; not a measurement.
{"material": "amorphous SiO₂/largely crystalline HfO₂ with an oxide layer of 75% Pa and 25% In", "family": "dipole layers between amorphous silica and largely crystalline hafnia", "design": {"dopant": "In", "codopant": "Pa", "share": 75}, "added_cations_1e14_per_cm2": {"In": 1.81, "Pa": 5.44}, "method": "Learned potentials made this structure. NEP89 quenched the two films, and PET-MAD relaxed them, and then, with every mass set to 25 u, melted the middle of the stack at 5000 K, held it at 3200 K for 4.5 ps, cooled it to 1400 K in 9 ps and then to 100 K, and relaxed it. r²SCAN at 500 eV (PAW, Γ point, dipole correction) then relaxed it for up to 12 steps, towards 0.12 eV/Å. Atoms tagged 0 stayed where the potentials put them, and those tagged 2 moved as one body. The undoped stacks' and crystalline oxides' values were calculated beforehand in the DFT code, with the same PAW files. A threshold shift is the vacuum step of a blank, which is the same stack with a layer of HfO₂, less this stack's.", "check_against_measurements": "This method missed its check: for six elements, differences between mean shifts were 0.32 V off, where 0.25 was allowed and predicting no change gives 0.44. That supports a large change's direction, and not its size. The other quantities are unchecked. No measured shift was compared for In. No measured shift was compared for Pa.", "limits": "There is no silicon channel, gate metal or fixed charge, and the layer was put at the interface by hand. The potentials have no explicit long-range electrostatics. PET-MAD's energies favour large dipoles more than r²SCAN's do, so it probably exaggerates differences between layers. The slab's free faces can set its gap. The melt's height is fixed by an assumed volume for each oxide, which the added thickness mostly repeats.", "note": "This is one small glass. Its step scatters from glass to glass by 0.6 to 1.2 V, depending on the layer, so only the mean of many is a prediction. A state's shares are as the DFT code divides it among the atoms, and another division would give other shares.", "zero_of_the_shifts": "The blank only adds HfO₂ to HfO₂, which should shift nothing, yet its vacuum step lies 0.26 ± 0.05 V from that of the stack with no layer, for an unknown cause. So the zero of these shifts is unsure by about that much, and those from the blank were mostly more negative than the measured ones. This layer's mean shift is negative from the blank and positive from the stack with no layer, so the calculation doesn't show which way it moves a threshold.", "threshold_shift_of_all_cells_V": {"mean": -0.176, "standard_error": 0.06, "cells": 127, "mean_from_the_stack_with_no_layer": 0.085}, "r2SCAN": {"vacuum_step_hafnia_less_silica_eV": -2.387, "slab_gap_eV": 2.734, "highest_filled_state_shares": {"Si": 0.03, "O": 0.96, "Hf": 0.0, "Pa": 0.01, "In": 0.0}, "lowest_empty_state_shares": {"Si": 0.0, "O": 0.11, "Hf": 0.01, "Pa": 0.88, "In": 0.0}, "threshold_shift_V": 0.603, "largest_force_left_eV_per_angstrom": 0.118, "dopants": {"In": {"effective_coordination_number": 4.26, "oxygen_bond_angstrom": 2.062, "share_of_its_oxygens_on_Si": 0.62, "share_of_its_oxygens_on_Hf": 0.25}, "Pa": {"effective_coordination_number": 5.67, "oxygen_bond_angstrom": 2.193, "share_of_its_oxygens_on_Si": 0.47, "share_of_its_oxygens_on_Hf": 0.5}}, "Si_O_Si_bridges": 39, "oxygens_on_one_Si": 18, "O_O_bonds": 0}, "structure_from_the_learned_potentials": {"cell_angstrom": [10.5, 10.5, 30.0], "elements": "Si Si Si O O Si O Si O O O O O Si O Si O Si O O O Si O O Si O O O O O Si Si Si O Si Si O Si O O O O Si O Si O O O O O Si Si O O O Si Si O O O Si O O Si O O O O O O O O O O Hf O Hf Hf Hf O O Hf O O O O O O Hf Hf O Hf Hf O O Hf Hf O O Hf Hf Hf O O O Hf O Hf O Hf Hf O O O O O Hf O O Hf O O O O O O O O O O Hf O O O O O Hf O O Hf O O O Hf O O O Pa O O Pa O O O Pa In Pa O In O O O O O O O O O Pa Pa", "tags": "01111111100001010101110111110010001100111110011111000000000100001001011121112222112112211221212212122121211122121112112211112121121122212122222111111111111111111111111111", "positions_angstrom": [[6.223, 4.49, 6.666], [6.615, 3.578, 9.742], [8.802, 4.358, 11.238], [0.146, 1.26, 11.954], [5.068, 6.054, 14.436], [0.814, 5.722, 10.966], [0.976, 4.955, 9.524], [6.396, 7.566, 17.694], [9.75, 5.652, 11.392], [4.187, 0.811, 6.015], [7.568, 8.087, 6.117], [6.368, 3.982, 8.194], [7.666, 4.291, 5.918], [0.771, 9.921, 15.73], [9.73, 7.758, 7.598], [0.866, 1.373, 13.384], [4.166, 2.169, 8.209], [4.212, 6.934, 15.572], [9.373, 4.705, 7.852], [7.399, 2.168, 10.095], [4.273, 8.264, 14.561], [4.094, 8.964, 11.428], [4.89, 8.663, 6.47], [0.137, 0.554, 14.661], [5.164, 7.338, 13.414], [5.231, 3.584, 10.591], [5.018, 9.073, 10.129], [4.67, 9.921, 12.634], [3.679, 10.112, 8.309], [10.27, 10.38, 7.326], [6.5, 9.367, 9.364], [9.988, 9.17, 8.339], [6.169, 7.696, 6.926], [6.127, 0.39, 8.49], [4.474, 2.456, 11.477], [2.173, 3.797, 12.934], [9.416, 6.224, 5.568], [9.2, 7.764, 6.063], [9.675, 3.317, 10.196], [1.673, 5.12, 12.184], [6.064, 3.718, 19.192], [10.276, 9.423, 11.173], [1.144, 8.806, 10.567], [8.571, 9.499, 9.016], [10.389, 3.931, 8.865], [2.981, 2.963, 11.809], [6.682, 7.799, 13.268], [7.506, 4.783, 10.382], [1.26, 7.228, 10.809], [8.492, 3.649, 12.615], [9.216, 4.729, 6.222], [3.746, 9.859, 6.688], [6.428, 7.874, 8.549], [5.076, 3.48, 6.06], [2.205, 9.547, 6.148], [0.645, 10.102, 5.992], [0.906, 2.618, 6.323], [0.977, 9.071, 8.96], [0.717, 1.18, 5.52], [0.906, 2.988, 13.594], [3.995, 2.358, 6.589], [5.842, 6.102, 6.627], [2.51, 2.918, 6.197], [4.596, 0.791, 8.972], [4.365, 1.129, 10.532], [0.59, 2.769, 7.943], [10.373, 3.712, 5.646], [2.552, 9.364, 11.136], [10.183, 8.895, 5.297], [2.658, 8.929, 18.894], [6.173, 0.332, 14.845], [8.136, 0.74, 12.759], [9.743, 4.721, 22.881], [10.005, 3.531, 18.876], [6.395, 1.262, 16.775], [8.044, 0.171, 17.197], [0.994, 0.586, 23.174], [6.243, 8.494, 24.271], [2.739, 3.248, 24.273], [6.243, 9.968, 22.881], [4.488, 0.858, 20.951], [9.813, 2.288, 20.628], [6.242, 1.996, 22.688], [0.995, 0.846, 20.993], [4.545, 8.672, 20.583], [4.491, 1.951, 24.646], [0.993, 1.956, 24.646], [0.047, 8.472, 15.657], [6.173, 2.224, 20.603], [9.742, 3.25, 24.273], [2.744, 9.971, 22.887], [9.706, 7.556, 20.614], [6.24, 3.247, 24.272], [4.398, 2.207, 15.977], [0.993, 7.204, 24.646], [9.746, 8.499, 24.275], [4.353, 10.167, 19.06], [2.743, 1.998, 22.688], [2.703, 0.931, 19.016], [4.492, 0.584, 23.172], [4.49, 5.833, 23.166], [8.055, 10.178, 19.232], [6.246, 7.245, 22.684], [4.617, 6.14, 21.01], [7.988, 1.952, 24.644], [1.003, 10.124, 19.235], [8.058, 3.364, 20.718], [2.72, 2.243, 20.56], [7.994, 7.201, 24.64], [0.992, 5.838, 23.17], [6.284, 7.513, 20.636], [0.989, 4.398, 24.699], [7.814, 7.604, 16.966], [5.254, 2.148, 12.878], [6.206, 0.92, 19.004], [4.491, 4.392, 24.694], [1.061, 4.931, 19.359], [1.033, 3.422, 20.842], [9.749, 2.001, 22.689], [2.743, 8.497, 24.273], [4.566, 4.701, 17.301], [0.963, 8.68, 20.759], [6.344, 8.816, 18.764], [7.949, 0.86, 20.986], [7.991, 4.394, 24.695], [7.94, 6.159, 21.01], [9.745, 9.971, 22.886], [8.684, 5.113, 16.913], [9.756, 8.816, 18.863], [6.242, 4.718, 22.881], [2.749, 7.622, 20.549], [4.843, 10.404, 17.095], [4.494, 7.199, 24.64], [2.741, 7.248, 22.686], [9.753, 7.25, 22.687], [9.737, 0.947, 19.122], [7.991, 5.833, 23.168], [0.952, 6.149, 21.032], [2.739, 4.72, 22.884], [7.992, 0.583, 23.173], [4.495, 9.641, 24.698], [7.991, 9.643, 24.698], [0.995, 9.646, 24.703], [4.376, 4.856, 19.355], [0.489, 0.101, 17.178], [4.367, 3.397, 20.847], [2.41, 0.882, 13.5], [4.018, 0.274, 14.756], [5.067, 7.444, 16.845], [2.356, 9.786, 15.625], [2.97, 3.996, 16.3], [6.258, 6.35, 18.844], [9.737, 6.173, 19.12], [0.862, 5.518, 17.325], [9.868, 6.882, 16.944], [7.167, 2.454, 13.524], [9.61, 2.014, 16.797], [2.69, 3.662, 18.874], [6.769, 9.764, 12.946], [2.756, 6.177, 19.192], [2.841, 6.24, 15.914], [0.884, 2.885, 16.453], [7.87, 2.26, 15.429], [4.285, 7.438, 12.052], [7.19, 9.791, 10.837], [7.782, 2.66, 17.81], [3.11, 4.077, 14.212], [7.98, 8.704, 20.734], [8.01, 4.565, 18.884], [8.959, 0.668, 10.778]]}, "structure_after_r2SCAN": {"cell_angstrom": [10.5, 10.5, 30.0], "elements": "Si Si Si O O Si O Si O O O O O Si O Si O Si O O O Si O O Si O O O O O Si Si Si O Si Si O Si O O O O Si O Si O O O O O Si Si O O O Si Si O O O Si O O Si O O O O O O O O O O Hf O Hf Hf Hf O O Hf O O O O O O Hf Hf O Hf Hf O O Hf Hf O O Hf Hf Hf O O O Hf O Hf O Hf Hf O O O O O Hf O O Hf O O O O O O O O O O Hf O O O O O Hf O O Hf O O O Hf O O O Pa O O Pa O O O Pa In Pa O In O O O O O O O O O Pa Pa", "tags": "01111111100001010101110111110010001100111110011111000000000100001001011121112222112112211221212212122121211122121112112211112121121122212122222111111111111111111111111111", "positions_angstrom": [[6.223, 4.49, 6.666], [6.562, 3.607, 9.744], [8.773, 4.378, 11.223], [-0.04, 1.413, 12.014], [4.914, 6.106, 14.493], [0.784, 5.748, 10.947], [0.972, 4.954, 9.531], [5.897, 7.693, 17.635], [9.722, 5.67, 11.362], [4.187, 0.811, 6.015], [7.568, 8.087, 6.117], [6.368, 3.982, 8.194], [7.666, 4.291, 5.918], [0.415, 9.99, 15.715], [9.73, 7.758, 7.598], [0.717, 1.45, 13.421], [4.166, 2.169, 8.209], [3.854, 6.882, 15.511], [9.373, 4.705, 7.852], [7.333, 2.195, 10.148], [3.918, 8.229, 14.513], [4.064, 8.958, 11.41], [4.89, 8.663, 6.47], [-0.105, 0.679, 14.661], [5.034, 7.392, 13.478], [5.145, 3.62, 10.538], [5.024, 9.08, 10.148], [4.535, 9.914, 12.67], [3.679, 10.112, 8.309], [10.27, 10.38, 7.326], [6.505, 9.362, 9.361], [9.988, 9.17, 8.339], [6.169, 7.696, 6.926], [6.127, 0.39, 8.49], [4.422, 2.473, 11.424], [2.183, 3.814, 12.874], [9.416, 6.224, 5.568], [9.2, 7.764, 6.063], [9.627, 3.324, 10.183], [1.648, 5.14, 12.165], [5.585, 3.87, 19.214], [10.289, 9.555, 11.159], [1.118, 8.841, 10.563], [8.571, 9.499, 9.016], [10.389, 3.931, 8.865], [2.898, 2.923, 11.743], [6.53, 7.944, 13.517], [7.45, 4.798, 10.413], [1.185, 7.269, 10.843], [8.488, 3.744, 12.651], [9.216, 4.729, 6.222], [3.746, 9.859, 6.688], [6.428, 7.874, 8.549], [5.076, 3.48, 6.06], [2.205, 9.547, 6.148], [0.645, 10.102, 5.992], [0.906, 2.618, 6.323], [0.977, 9.071, 8.96], [0.717, 1.18, 5.52], [0.944, 3.055, 13.674], [3.995, 2.358, 6.589], [5.842, 6.102, 6.627], [2.51, 2.918, 6.197], [4.596, 0.791, 8.972], [4.352, 1.119, 10.529], [0.59, 2.769, 7.943], [10.373, 3.712, 5.646], [2.536, 9.367, 11.119], [10.183, 8.895, 5.297], [2.187, 9.038, 18.864], [5.837, 0.369, 14.881], [8.007, 0.812, 12.739], [9.241, 4.832, 22.813], [9.487, 3.655, 18.794], [5.979, 1.42, 16.726], [7.621, 0.319, 17.191], [0.492, 0.697, 23.106], [5.741, 8.606, 24.203], [2.237, 3.359, 24.205], [5.741, 10.079, 22.814], [4.007, 0.961, 20.893], [9.336, 2.417, 20.572], [5.74, 2.107, 22.62], [0.5, 0.96, 20.936], [4.069, 8.777, 20.528], [3.989, 2.062, 24.578], [0.49, 2.067, 24.578], [-0.4, 8.591, 15.613], [5.685, 2.338, 20.545], [9.24, 3.361, 24.205], [2.242, 10.082, 22.82], [9.22, 7.656, 20.536], [5.737, 3.358, 24.205], [4.001, 2.224, 15.954], [0.491, 7.315, 24.579], [9.244, 8.61, 24.207], [3.882, 10.275, 19.023], [2.241, 2.11, 22.62], [2.234, 1.033, 18.961], [3.99, 0.696, 23.105], [3.988, 5.944, 23.098], [7.583, 10.278, 19.198], [5.744, 7.356, 22.616], [4.112, 6.242, 20.93], [7.486, 2.063, 24.576], [0.525, 10.209, 19.206], [7.578, 3.455, 20.662], [2.208, 2.357, 20.487], [7.491, 7.313, 24.572], [0.49, 5.949, 23.102], [5.791, 7.614, 20.578], [0.486, 4.51, 24.632], [7.286, 7.771, 16.858], [5.201, 2.203, 12.817], [5.706, 1.056, 18.932], [3.989, 4.504, 24.626], [0.548, 5.066, 19.213], [0.534, 3.552, 20.752], [9.246, 2.112, 22.622], [2.241, 8.608, 24.205], [4.086, 4.698, 17.254], [0.484, 8.771, 20.716], [5.853, 8.935, 18.711], [7.456, 0.956, 20.922], [7.489, 4.505, 24.628], [7.452, 6.238, 20.931], [9.243, 10.082, 22.818], [8.109, 5.259, 16.862], [9.256, 8.982, 18.868], [5.74, 4.829, 22.813], [2.272, 7.716, 20.488], [4.406, 10.458, 17.033], [3.992, 7.311, 24.572], [2.239, 7.359, 22.618], [9.251, 7.361, 22.619], [9.273, 1.082, 19.057], [7.489, 5.944, 23.101], [0.423, 6.241, 20.93], [2.237, 4.832, 22.817], [7.49, 0.694, 23.105], [3.993, 9.752, 24.63], [7.489, 9.754, 24.631], [0.493, 9.758, 24.635], [3.84, 4.93, 19.278], [0.092, 0.172, 17.154], [3.844, 3.496, 20.78], [2.213, 0.84, 13.516], [3.734, 0.116, 14.797], [4.529, 7.49, 16.854], [1.994, 9.754, 15.634], [2.608, 3.919, 16.128], [5.824, 6.469, 18.774], [9.21, 6.328, 18.986], [0.355, 5.728, 17.2], [9.298, 6.948, 16.75], [7.082, 2.575, 13.454], [9.197, 2.084, 16.874], [2.169, 3.772, 18.788], [6.612, 9.877, 12.962], [2.258, 6.289, 19.116], [2.494, 6.109, 15.719], [0.442, 2.967, 16.459], [7.549, 2.342, 15.425], [4.286, 7.433, 12.041], [7.19, 9.774, 10.859], [7.281, 2.826, 17.769], [3.155, 4.094, 14.121], [7.471, 8.794, 20.693], [7.494, 4.712, 18.865], [8.889, 0.708, 10.767]]}, "run_times": ["melt and quench of 2 cells with the learned potential PET-MAD, 64 runs (170 atoms): 4,447 to 6,312 s each on 4 vCPUs (AMD EPYC).", "r²SCAN relaxation, 128 runs (170 atoms): 335 to 3,341 s each on 16 vCPUs (AMD EPYC, Intel Xeon).", "HSE06 single point, 4 runs (170 atoms): 583 to 734 s each on 16 vCPUs (AMD EPYC)."]}